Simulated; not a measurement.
{"formula": "K6Si2O7", "space_group": "P2_1/c", "property": "point defect", "of": {"defect": "N on O's site", "site": ["O", "2a", 0, 0, 0]}, "method": {"name": "HSE06 supercell at one k-point, with the atoms held where r²SCAN left them after a search in PBEsol, and corrected for its size", "program": "VASP 6.6.1, with our DFT code for the band gap and the permittivities, and pydefect 0.10.1 for the correction"}, "notes": ["Each charge's spin was chosen at a k-point that splits degenerate levels, and in PBEsol unless another came close there, so a higher one may be the true one. Only the nearest neighbours are listed, so longer bonds may be left out.", "The remaining notes are on the crystal's structure and ground state.", "The gap in r²SCAN is typically 20 to 30% too narrow, by our tests."], "caution": "Some of these results are doubtful; see the notes after them.", "values": {"host_band_gap_eV": 5.25, "stable_charges": [1, 0, -1], "transition_levels": [{"charges": "+1/0", "above_valence_band_eV": 0.74, "below_conduction_band_eV": 4.51}, {"charges": "0/-1", "above_valence_band_eV": 2.43, "below_conduction_band_eV": 2.82}]}, "structure": {"cell": {"a": 6.436, "b": 8.87, "c": 10.855, "beta": 124.88}, "sites": [["K", "4e", 0.1028, 0.2179, 0.2224], ["K", "4e", 0.2931, 0.5262, 0.0454], ["K", "4e", 0.4708, 0.149, 0.0857], ["Si", "4e", 0.174, 0.636, 0.6263], ["O", "2a", 0, 0, 0], ["O", "4e", 0.0054, 0.2147, 0.4346], ["O", "4e", 0.2391, 0.5818, 0.7878], ["O", "4e", 0.4279, 0.6589, 0.6287]], "relaxed_in": "r²SCAN", "starting_structure": "a measured one from the Crystallography Open Database"}, "ground_state": {"method": "r²SCAN", "program": "our DFT code", "energy_above_hull_meV_per_atom": 0, "magnetic_order": "none"}, "notes_on_the_results": {"notes": ["Charges from +1 to −1 were calculated, in a supercell of 60 atoms whose images lie 10.9 Å apart. There, at one mean-value k-point, away from Γ, VASP relaxed eleven defect structures with PBEsol, and then, with r²SCAN, the best at each charge that the defect held. A relaxation stops, often at its first step in the second functional, once it is predicted to gain under 4 meV more in the first or 8 meV in the second, and that gain is counted. One that runs out of steps may have up to 50 meV left. The size correction (after Kumagai and Oba) uses a static permittivity of 6.3 to 7.8 by axis. Of three sites it is on the one that is lowest at a charge of −1, by 0.84 and 1.10 eV in PBEsol. Its other charges were started only there, and on another site its levels may differ. Of the four sites that O has, only three were calculated.", "VASP then ran HSE06 on three of the defect's structures and on the perfect cell, with the atoms held. Those are the states that were stable in r²SCAN or might become so, and the hybrid hasn't tested any other charge. The valence-band top is the perfect cell's highest level, moved by r²SCAN's step from its k-point to the true top, and the gap of 5.3 eV is HSE06's by our DFT code.", "As the Fermi level rises through the gap, the defect's charge goes from +1 to 0, then −1. (+1/0) lies 0.74 eV above the valence-band top and 4.51 eV below the conduction-band bottom. (0/−1) lies 2.43 eV above the valence-band top and 2.82 eV below the conduction-band bottom.", "Counting from the valence-band top, the study from r²SCAN's energies, in the same gap, has (+1/0) at 0.91 eV; (0/−1) at 2.50 eV.", "At a charge of −1, it has 2 Si at 1.68 Å, where O had 2 Si at 1.68 Å. At a charge of 0, with one unpaired electron and 66% of the atoms' spin on one N, it has 2 Si at 1.73 Å, where O had 2 Si at 1.68 Å. At a charge of +1, with two unpaired electrons and 57% of the atoms' spin on one N, it has 2 Si at 1.75 Å, where O had 2 Si at 1.68 Å.", "At a charge of +1, HSE06 leaves a force of 0.7 eV/Å, net of any in the perfect cell, on an atom, so that state might gain up to some tenths of an eV by relaxing.", "In the study in r²SCAN, the last hole at a charge of +1 is bound hardly more deeply, if at all, than one that traps itself in the perfect crystal, which gains 0.83 eV with its self-interaction avoided. So it may belong or pass to the host, and that charge may not be stable. HSE06 often makes so wide a gap too narrow, by a few tenths of an eV or, in the widest, by over 2 eV, so levels may lie further from one edge or both than is given, and one just inside the true gap may be missed."], "on_the_method": {"known_error": "Only two deep acceptors' levels were checked, which were 0.06 and 0.13 eV deeper than measured."}}, "run_times": {"this_property": ["Our DFT code, r²SCAN single point (30 atoms, 24 k-points): 13 s on 4 vCPUs (AMD EPYC).", "Our DFT code, HSE06 single point (30 atoms, 12 k-points): 91 s on 16 vCPUs (AMD EPYC).", "Our DFT code, r²SCAN single point with band energies (30 atoms, 40 k-points, bands at 4 k-points): 10 s on 16 vCPUs (AMD EPYC).", "Our DFT code, r²SCAN DFPT Γ-point phonons, permittivity and Born charges with their ground state (30 atoms, 24 k-points, further k-points of its own for the field's response): 84 s on 16 vCPUs (AMD EPYC).", "pydefect, finite-size charge corrections, 12 runs: 2 to 3 s each on 4 vCPUs, summing to 25 s.", "Its runs, timed or not, include those on the perfect crystal, and the semilocal search for the defect's structures."]}}